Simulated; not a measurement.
{"formula": "Al4Sb3As", "space_group": "P-43m", "property": "a dopant's or impurity's charge states, levels and formation energy", "of": {"defect": "Ti on Al's site"}, "series": ["Guests on Al's site in Al4Sb3As (P-43m)", "Ti on Al's site in different crystals"], "results": {"r²SCAN+rVV10": {"method": {"name": "r²SCAN+rVV10 supercell at one k-point, searched from several starting structures in PBEsol, corrected for its size, and set against HSE06's band edges, with the energies of the states that are stable or nearly so from a larger supercell of 96 atoms at four k-points", "program": "VASP 6.6.1 for the supercells and the alignment of the band edges, and our DFT code for the host's permittivities, gap in HSE06 and competing phases, with our own scripts for the search, the relaxations and the size correction", "known_error": "As it's run here, against 45 measured levels of 3d metals on a site (19 in Si or Ge), this method was 0.21 eV off on average, or 17% of the gap (101% at worst), and mostly too high, where guessing mid-gap is 24% off. Any that it didn't find in the gap (8) count as at its edge. That missed our pass mark, since it often mistook the change from one guest to another. As it's run here, 30 levels of 3d metals were 0.19 eV from measured ones on average, or 22% of their mean depth, and mostly too high. Any that it didn't find in the gap (1) count as at its edge. The tests of the method as it's run here weren't blind: the calculation, and our rules for which values count, were refined after results on those cases had been seen, though nothing was fitted to them. With earlier builds and no larger supercell, a blind test passed our mark on 28 levels of Ti to Cu, nearly all in tetrahedral semiconductors, whose depths were 0.18 eV from measured ones on average (21% of the mean depth), though both in gaps of over 3.5 eV were 0.8 eV too high. Formation energies were checked only for 8 interstitial 3d metals in Si, and were 0.43 eV (16%) from measured ones on average, and mostly too low.", "formation_energies": "They are VASP's, all lowered by 0.03 eV, which is our DFT code's difference from it on single points at a charge of 0, each with its own elements. That is because VASP's PAW files here are lighter."}, "values": {"host_band_gap_in_HSE06_eV": 1.42, "stable_charges": [1, 0, -1], "transition_levels": [{"charges": "+1/0", "above_valence_band_eV": 0.56, "below_conduction_band_eV": 0.86}, {"charges": "0/-1", "above_valence_band_eV": 1.22, "below_conduction_band_eV": 0.2}], "formation_energy_with_fermi_level_at_valence_band_top_eV": {"+1": 1.25, "0": 1.81, "-1": 3.03, "-2": 5.21}, "formation_energy_with_fermi_level_in_mid_gap_eV": 1.81, "growth_for_these_energies": {"favours_the_defect": "most", "chemical_potentials_from_elements_at_0_K_eV": {"Ti": -1.17, "Al": -0.2}, "in_equilibrium_with": ["the phases into which the crystal would decompose, in its place", "solid AlAs from the Materials Project", "solid TiAs from the Materials Project"]}, "unpaired_electrons": {"+1": 0, "0": 1, "-1": 2}, "capture_of_a_carrier": {"charge_before": 1, "captures": "electron", "zero_phonon_line_eV": 0.86, "relaxation_energy_eV": 0.09, "mean_phonon_energy_meV": null, "huang_rhys_factor": null, "classical_barrier_to_nonradiative_capture_eV": null, "emission_peak_if_radiative_eV": 0.77, "emission_width_at_300_K_eV": 0.16}}, "bader_charges": {"method": "Bader's partition of r²SCAN+rVV10's density in our DFT code, on VASP's structures and spins, in units of e. They are usually much smaller than formal charges.", "by_the_cell's_charge": {"+1": {"guest": 1.43, "atom_that_it_replaces": 1.91, "nearest_neighbours": [{"element": "Sb", "count": 3, "mean_charge": -1.59, "in_the_perfect_crystal": -1.87}, {"element": "As", "count": 1, "mean_charge": -1.84, "in_the_perfect_crystal": -2.03}]}, "0": {"guest": 1.36, "atom_that_it_replaces": 1.91, "nearest_neighbours": [{"element": "Sb", "count": 3, "mean_charge": -1.71, "in_the_perfect_crystal": -1.87}, {"element": "As", "count": 1, "mean_charge": -1.93, "in_the_perfect_crystal": -2.03}]}, "−1": {"guest": 1.19, "atom_that_it_replaces": 1.91, "nearest_neighbours": [{"element": "Sb", "count": 3, "mean_charge": -1.8, "in_the_perfect_crystal": -1.87}, {"element": "As", "count": 1, "mean_charge": -1.99, "in_the_perfect_crystal": -2.03}]}}}, "second_code": {"method": "Our DFT code repeated the stable states in r²SCAN+rVV10 as single points on VASP's structures and spins, with its own PAW files and its own energies of the elements. It then searched each for a lower electronic state, with the spin free and the atoms held. The structures, the band edges, any change in a larger supercell and any hydrogen-like estimate are taken from the first calculation, so those aren't checked.", "levels_above_valence_band": {"(+1/0)": {"VASP_eV": 0.56, "dft_eV": 0.53, "difference_as_percent_of_the_gap": -1.8}, "(0/−1)": {"VASP_eV": 1.22, "dft_eV": 1.22, "difference_as_percent_of_the_gap": 0.0}}, "formation_energy_from_the_elements_in_mid_gap": {"VASP_eV": 0.87, "dft_eV": 0.84, "difference_as_percent": -3.8}, "search_by_charge": {"+1": "It found no state more than 0.05 eV lower.", "0": "It found no state more than 0.05 eV lower.", "−1": "It found no state more than 0.05 eV lower."}}, "g0w0": {"method": "Our DFT code ran G₀W₀ from r²SCAN, without spin–orbit coupling, on the host's own cell, with a k-mesh of 4×4×4, and on the defect's closed shells, with the supercell's 48 sites and one k-point. A closed shell's quasiparticle gives the level with the atoms held, and our own code corrects that for the cell's size, taking its charge as a point. VASP's energy of the relaxation that follows is added where an electron leaves, and subtracted where one arrives. A level that takes several electrons at once is the mean of its steps. These levels weren't converged in the cell's size or checked against measurements, and a d or f level can depend strongly on the functional from which G₀W₀ starts.", "host's_gap_eV": 1.66, "levels": {"(+1/0)": {"r²SCAN+rVV10's_level_as_percent_of_HSE06's_gap": 39, "G₀W₀'s_level_above_its_valence_band_eV": 0.8, "as_percent_of_its_gap": 48, "steps": [{"from_charge": 1, "to_charge": 0, "G₀W₀'s_level_with_the_atoms_held_eV": 0.83, "r²SCAN+rVV10's_relaxation_energy_eV": 0.09, "change_in_a_larger_supercell_eV": 0.06}]}}}}, "HSE06": {"method": {"name": "HSE06 supercell at one k-point, with the atoms relaxed from where r²SCAN+rVV10 left them after a search in PBEsol, and corrected for its size, with r²SCAN+rVV10's changes of energy in a larger supercell of 96 atoms at four k-points", "program": "Our DFT code, after the semilocal runs in VASP 6.6.1, with our own scripts for the search, the relaxations and the size correction", "known_error": "As it's run here, against 45 measured levels of 3d metals on a site (19 in Si or Ge), this method was 0.18 eV off on average, or 16% of the gap (101% at worst), where guessing mid-gap is 24% off. Any that it didn't find in the gap (7) count as at its edge. That missed our pass mark, since it often mistook the change from one guest to another. As it's run here, 30 levels of 3d metals were 0.18 eV from measured ones on average, or 21% of their mean depth. Any that it didn't find in the gap (5) count as at its edge. The tests of the method as it's run here weren't blind: the calculation, and our rules for which values count, were refined after results on those cases had been seen, though nothing was fitted to them."}, "values": {"host_band_gap_eV": 1.42, "stable_charges": [1, 0, -1], "transition_levels": [{"charges": "+1/0", "above_valence_band_eV": 0.15, "below_conduction_band_eV": 1.27}, {"charges": "0/-1", "above_valence_band_eV": 1.04, "below_conduction_band_eV": 0.38}], "capture_of_a_carrier": {"check_of_the_relaxation_energy": {"method": "r²SCAN+rVV10 in VASP, on its own structures, corrected for each cell's size", "in_the_first_supercell_at_one_k_point_eV": 0.08, "in_96_atoms_with_four_k_points_eV": 0.09}, "charge_before": -1, "captures": "hole", "zero_phonon_line_eV": 1.04, "relaxation_energy_eV": 0.09, "mean_phonon_energy_meV": null, "huang_rhys_factor": null, "classical_barrier_to_nonradiative_capture_eV": null, "emission_peak_if_radiative_eV": 0.95, "emission_width_at_300_K_eV": 0.16}}}, "DD-RSH-CAM": {"method": {"name": "DD-RSH-CAM supercell at one k-point, with the atoms relaxed from where r²SCAN+rVV10 left them after a search in PBEsol, and corrected for its size, with r²SCAN+rVV10's changes of energy in a larger supercell of 96 atoms at four k-points", "program": "Our DFT code, after the semilocal runs in VASP 6.6.1, with our own scripts for the search, the relaxations and the size correction", "known_error": "As it's run here, against 42 measured levels of 3d metals on a site (19 in Si or Ge), this method was 0.23 eV off on average, or 19% of the gap (89% at worst), where guessing mid-gap is 24% off. Any that it didn't find in the gap (7) count as at its edge. That missed our pass mark, since it often mistook the change from one guest to another. It gave no value for 3 more. As it's run here, 27 levels of 3d metals were 0.44 eV from measured ones on average, or 51% of their mean depth. We count that as a miss. Any that it didn't find in the gap (7) count as at its edge. It gave no value for 3 more, which may be the harder ones. The tests of the method as it's run here weren't blind: the calculation, and our rules for which values count, were refined after results on those cases had been seen, though nothing was fitted to them."}, "values": {"host_band_gap_eV": 1.47, "stable_charges": [0, -1], "transition_levels": [{"charges": "0/-1", "above_valence_band_eV": 0.93, "below_conduction_band_eV": 0.54}], "capture_of_a_carrier": {"check_of_the_relaxation_energy": {"method": "r²SCAN+rVV10 in VASP, on its own structures, corrected for each cell's size", "in_the_first_supercell_at_one_k_point_eV": 0.08, "in_96_atoms_with_four_k_points_eV": 0.09}, "charge_before": -1, "captures": "hole", "zero_phonon_line_eV": 0.93, "relaxation_energy_eV": 0.12, "mean_phonon_energy_meV": 29, "huang_rhys_factor": 4.0, "classical_barrier_to_nonradiative_capture_eV": 1.41, "emission_peak_if_radiative_eV": 0.81, "emission_width_at_300_K_eV": 0.19}}}}, "agreement": "The functionals r²SCAN+rVV10, HSE06 and DD-RSH-CAM agree that this defect can turn negative (an acceptor level), but not on whether it can also turn positive (a donor level): in r²SCAN+rVV10 and HSE06 it is stable at a charge of +1, 0 and −1; in DD-RSH-CAM at 0 and −1. A level counts here however deep it is, and needn't dope the crystal. Of the levels that can be compared, (+1/0) differs most: r²SCAN+rVV10 and HSE06 put it 39% and 11% of the way up their gaps, and differ by 28% of the gap. These results aren't independent: the hybrids start from r²SCAN+rVV10's structures and spins, or from each other's, and try no other charge, and r²SCAN+rVV10 takes HSE06's band edges.", "formation_energy_from_the_elements_in_mid_gap": {"about": "The guest comes from its element at 0 K, and any atom that it replaces returns to its own, so no compound limits their chemical potentials. The Fermi level is in the middle of HSE06's gap, and each method has its own lowest charge there. The elements have r²SCAN's structures and magnetic orders in each method, but for weak moments and moves worth under 0.05 eV, and any change that r²SCAN found in a larger supercell is added in each. Unless it's noted otherwise, the r²SCAN and rev-vdW-DF2 values are VASP's, shifted by our DFT code's difference from it on single points in r²SCAN. The HSE06 value comes from the same code and supercells as its levels, with no dispersion forces. The rev-vdW-DF2 value comes from single points in VASP on r²SCAN's structures and spins, at each charge within 0.5 eV of the lowest in r²SCAN. HSE06's and rev-vdW-DF2's formation energies haven't been checked against measurements. The charge in mid-gap is 0 in r²SCAN+rVV10, 0 in HSE06, +1 in rev-vdW-DF2. HSE06's value rests on elemental Ti, and a hybrid is poorly suited to a metal with partly filled d bands.", "r²SCAN+rVV10": {"program": "VASP, shifted towards our DFT code", "charge": 0, "energy_eV": 0.84}, "HSE06": {"program": "our DFT code", "charge": 0, "energy_eV": 0.66, "by_charge_with_fermi_level_at_valence_band_top_eV": {"+1": 0.51, "0": 0.66, "−1": 1.7}}, "rev-vdW-DF2": {"program": "VASP, shifted towards our DFT code", "charge": 1, "energy_eV": 1.12}, "agreement": {"on_the_sign": "they agree", "spread_eV": 0.46, "spread_as_percent_of_the_mean_size": 53}}, "explaining_quantities": {"about": "These are for the first supercell, and the charges that came out stable, except those whose energy is only an estimate. Each functional relaxes from the last one's structure, and stops once it's predicted to gain under 8 meV more (16 in r²SCAN, after its first step), so distances may be a few hundredths of an Å off its own minimum, or still the last one's. One k-point can split bonds that should be equal, by as much as 6% for a soft centre in a narrow gap, and so a splitting of that size doesn't show a real distortion. A guest's move off its site may be false too. Orbitals are Kohn–Sham ones at the supercell's one k-point, which misses the band edges, and count from that functional's own valence-band top with no correction for the cell's charge, so they aren't transition levels. The nearest atoms needn't all be bonded.", "host_band_edges_on_r²SCAN+rVV10's_structure_with_the_mean_potentials_aligned": {"r²SCAN+rVV10": {"valence_band_top_eV": 0.0, "conduction_band_bottom_eV": 1.13}, "HSE06": {"valence_band_top_eV": -0.26, "conduction_band_bottom_eV": 1.17}}, "host_static_permittivity_in_r²SCAN_principal_values": [11.3, 11.3, 11.3], "r²SCAN+rVV10": {"moments_and_shares": "within VASP's atomic spheres", "nearest_atoms_of_the_replaced_atom_Å": {"As": [2.51], "Sb": [2.65, 2.65, 2.65]}, "by_charge": {"+1": {"nearest_atoms_Å": {"As": [2.52], "Sb": [2.68, 2.68, 2.68]}, "guest_off_its_site_Å": 0.11, "largest_move_of_a_host_atom_Å": 0.13, "the_cell's_moment_μB": 0, "highest_filled_orbital": {"eV": -0.58, "percent_on_the_guest": 5}, "lowest_empty_orbital": {"eV": 0.64, "percent_on_the_guest": 88}}, "0": {"nearest_atoms_Å": {"As": [2.54], "Sb": [2.72, 2.72, 2.72]}, "guest_off_its_site_Å": 0.17, "largest_move_of_a_host_atom_Å": 0.2, "the_cell's_moment_μB": 1, "moment_on_the_guest_μB": 0.94, "highest_filled_orbital": {"eV": 0.22, "percent_on_the_guest": 86}, "lowest_empty_orbital": {"eV": 0.92, "percent_on_the_guest": 88}}, "-1": {"nearest_atoms_Å": {"As": [2.58], "Sb": [2.74, 2.75, 2.75]}, "guest_off_its_site_Å": 0.12, "largest_move_of_a_host_atom_Å": 0.19, "the_cell's_moment_μB": 2, "moment_on_the_guest_μB": 1.52, "highest_filled_orbital": {"eV": 0.88, "percent_on_the_guest": 89}, "lowest_empty_orbital": {"eV": 1.66, "percent_on_the_guest": 36}}}}, "HSE06": {"moments_and_shares": "Hirshfeld's and Voronoi's, in our DFT code", "nearest_atoms_of_the_replaced_atom_Å": {"As": [2.51], "Sb": [2.65, 2.65, 2.65]}, "by_charge": {"+1": {"no_atom_moved_in_this_functional": true, "nearest_atoms_Å": {"As": [2.53], "Sb": [2.68, 2.68, 2.68]}, "guest_off_its_site_Å": 0.11, "largest_move_of_a_host_atom_Å": 0.13, "the_cell's_moment_μB": 0, "highest_filled_orbital": {"eV": -0.62, "percent_on_the_guest": 2}, "lowest_empty_orbital": {"eV": 1.2, "percent_on_the_guest": 66}}, "0": {"no_atom_moved_in_this_functional": true, "nearest_atoms_Å": {"As": [2.55], "Sb": [2.72, 2.72, 2.72]}, "guest_off_its_site_Å": 0.17, "largest_move_of_a_host_atom_Å": 0.2, "the_cell's_moment_μB": 1, "moment_on_the_guest_μB": 0.99, "highest_filled_orbital": {"eV": -0.41, "percent_on_the_guest": 24}, "lowest_empty_orbital": {"eV": 1.62, "percent_on_the_guest": 64}}, "-1": {"nearest_atoms_Å": {"As": [2.6], "Sb": [2.76, 2.76, 2.76]}, "guest_off_its_site_Å": 0.12, "largest_move_of_a_host_atom_Å": 0.21, "the_cell's_moment_μB": 2, "moment_on_the_guest_μB": 1.71, "highest_filled_orbital": {"eV": 0.35, "percent_on_the_guest": 70}, "lowest_empty_orbital": {"eV": 2.02, "percent_on_the_guest": 6}}}}, "DD-RSH-CAM": {"moments_and_shares": "Hirshfeld's and Voronoi's, in our DFT code", "nearest_atoms_of_the_replaced_atom_Å": {"As": [2.51], "Sb": [2.65, 2.65, 2.65]}, "by_charge": {"0": {"nearest_atoms_Å": {"As": [2.56], "Sb": [2.74, 2.74, 2.75]}, "guest_off_its_site_Å": 0.16, "largest_move_of_a_host_atom_Å": 0.21, "the_cell's_moment_μB": 1, "moment_on_the_guest_μB": 1.03, "highest_filled_orbital": {"eV": -0.52, "percent_on_the_guest": 4}, "lowest_empty_orbital": {"eV": 1.77, "percent_on_the_guest": 38}}, "-1": {"nearest_atoms_Å": {"As": [2.62], "Sb": [2.78, 2.78, 2.78]}, "guest_off_its_site_Å": 0.11, "largest_move_of_a_host_atom_Å": 0.22, "the_cell's_moment_μB": 2, "moment_on_the_guest_μB": 1.76, "highest_filled_orbital": {"eV": -0.14, "percent_on_the_guest": 46}, "lowest_empty_orbital": {"eV": 2.08, "percent_on_the_guest": 2}}}}}, "structure": {"host": {"relaxed_in": "r²SCAN+rVV10", "relaxed_by": "our DFT code", "cell": {"a": 6.035}, "sites": [["Al", "4e", 0.2401, 0.2401, 0.2401], ["Sb", "3c", 0, 0.5, 0.5], ["As", "1a", 0, 0, 0]], "starting_structure": "an ordered model of a disordered alloy, made by putting other elements into a structure from the Materials Project or the Crystallography Open Database and relaxing it with the learned potential PET-OMat"}, "defect_in_r²SCAN+rVV10": {"supercell_vectors_Å": [[-6.035, -6.035, 6.035], [-6.035, 6.035, 6.035], [-6.035, 0.0, -12.07]], "the_16_nearest_atoms_from_the_guest_by_charge_Å": {"+1": [["As", -1.46, -1.45, -1.46], ["Sb", -1.34, 1.65, 1.64], ["Sb", 1.64, -1.33, 1.65], ["Sb", 1.63, 1.66, -1.34], ["Al", 0.06, -2.87, -2.88], ["Al", -2.88, 0.07, -2.87], ["Al", -2.89, -2.86, 0.07], ["Al", 3.2, -2.82, 0.05], ["Al", 0.03, -2.82, 3.21], ["Al", 3.2, 0.06, -2.83], ["Al", 0.02, 3.21, -2.83], ["Al", -2.83, 3.21, 0.04], ["Al", -2.85, 0.06, 3.2], ["Al", 3.22, 3.24, 0.09], ["Al", 3.23, 0.1, 3.24], ["Al", 0.1, 3.24, 3.24]], "0": [["As", -1.45, -1.51, -1.44], ["Sb", -1.29, 1.7, 1.69], ["Sb", 1.68, 1.7, -1.3], ["Sb", 1.67, -1.35, 1.68], ["Al", -2.83, 0.07, -2.82], ["Al", 0.1, -2.88, -2.84], ["Al", -2.85, -2.88, 0.1], ["Al", 3.23, 0.09, -2.76], ["Al", -2.78, 0.09, 3.22], ["Al", 0.1, 3.23, -2.78], ["Al", -2.79, 3.23, 0.12], ["Al", 0.11, -2.81, 3.24], ["Al", 3.24, -2.81, 0.12], ["Al", 3.25, 0.08, 3.26], ["Al", 3.27, 3.26, 0.11], ["Al", 0.12, 3.26, 3.28]], "-1": [["As", -1.49, -1.5, -1.48], ["Sb", 1.67, -1.38, 1.68], ["Sb", -1.37, 1.68, 1.68], ["Sb", 1.68, 1.69, -1.37], ["Al", -2.86, 0.04, -2.85], ["Al", 0.04, -2.87, -2.86], ["Al", -2.87, -2.87, 0.05], ["Al", 3.21, -2.82, 0.1], ["Al", 3.22, 0.1, -2.81], ["Al", -2.83, 0.1, 3.21], ["Al", 0.09, -2.82, 3.21], ["Al", 0.1, 3.22, -2.82], ["Al", -2.82, 3.22, 0.11], ["Al", 3.22, 0.05, 3.23], ["Al", 3.23, 3.23, 0.06], ["Al", 0.06, 3.23, 3.24]]}}}, "notes": {"on all the methods": ["Charges from +1 to −3 were calculated, in a supercell of 48 atoms whose images lie 10.5 Å apart. There, at one mean-value k-point, away from Γ, VASP relaxed 34 defect structures with PBEsol, and then, with r²SCAN+rVV10, the best at each charge that the defect held. A relaxation stops, often at its first step in the second functional, once it is predicted to gain under 4 meV more in the first or 8 meV in the second (16 after its first step), and that gain is counted. One that runs out of steps may have up to 50 meV left. The size correction (after Kumagai and Oba) uses a static permittivity of 11.3. Of the structures in PBEsol, 12 began from random distortions, at charges of +1, 0 and −1. Where PBEsol left other forms near the best there, the lowest few were relaxed in r²SCAN+rVV10 too. That stage found no clearly lower state that is counted.", "Only the nearest neighbours are listed, so longer bonds may be left out.", "Every value leaves out spin–orbit coupling, which in r²SCAN+rVV10 narrows the host's gap by 0.18 eV (16%).", "The host was relaxed with its symmetry kept. On a coarser k-mesh that both codes took, VASP's gap with the supercell's PAW files differs from our DFT code's in HSE06 by +0.018 eV (+1.3%), and in DD-RSH-CAM by +0.088 eV (+6.0%). The conduction-band bottom is set by our DFT code's gap, so depths below it from VASP's cells would change by as much against VASP's own.", "DD-RSH-CAM's share of exact exchange comes from the electronic permittivity in r²SCAN, and wasn't made self-consistent. Fitted to the screening in the random-phase approximation on r²SCAN's bands, its inverse range is 1.16 Å⁻¹.", "The search can still miss a lower structure. In 91 settled defects of a random sample, twelve further random starting structures at each charge that they held lowered the least energy at some Fermi level by over 0.1 eV in 11, in r²SCAN's first supercell. The median of those falls was 0.4 eV (17% of the gap), and the largest 1.9 eV. Counting unstable charges too, 27 of 424 states fell by over 0.1 eV. This record's values include no such further random structures.", "To scale any error here, 0.1 eV is 7% of this crystal's gap in HSE06. The tests and other runs of ours that the methods' notes cite mostly used earlier builds of the programs."], "on r²SCAN+rVV10": ["Aligned by the mean electrostatic potential, HSE06's valence-band top lies 0.26 eV below r²SCAN+rVV10's, and its conduction-band bottom 0.04 eV above r²SCAN+rVV10's, whose gap is 1.13 eV with the supercell's settings. Unless it is said below, a deep level stays put while those edges move, so its depth changes by that edge's shift.", "With r²SCAN+rVV10, VASP also relaxed the states that are stable or nearly so in a larger supercell, of 96 atoms whose images lie 14.8 Å apart, and corrected them likewise. That changed their energies by −0.14 eV at +1, −0.08 eV at 0 and −0.06 eV at −1. In that cell they and the perfect crystal were last relaxed with four k-points in place of one, which by itself changed their energies by up to 0.05 eV. The results include those changes, while the structures and the relaxation that follows a capture are the first cell's. Any other charge takes the change of the nearest one that was repeated. Counting from the valence-band top, the first cell alone gave (+1/0) at 0.50 eV; (0/−1) at 1.21 eV.", "At a charge of +1, it has 1 As at 2.52 Å and 3 Sb at 2.68 Å, where Al had 1 As at 2.51 Å and 3 Sb at 2.65 Å. At a charge of 0, with one unpaired electron and 87% of the atoms' spin on one Ti, it has 1 As at 2.54 Å and 3 Sb at 2.72 Å, where Al had 1 As at 2.51 Å and 3 Sb at 2.65 Å. At a charge of −1, with two unpaired electrons and 90% of the atoms' spin on one Ti, it has 1 As at 2.58 Å and 3 Sb at 2.75 Å, where Al had 1 As at 2.51 Å and 3 Sb at 2.65 Å.", "These energies put the crystal 26 meV per atom above its competing phases of other formulas, which is within the functional's error, so it is taken as level with them, which narrows the chemical potentials' range or fixes them.", "At a charge of +1 the defect can capture an electron from the conduction-band bottom, which frees 0.86 eV. The atoms then move, by 1.5 amu^½ Å in mass-weighted distance, and give 0.09 eV to phonons, so the emission peaks at 0.77 eV. Of that relaxation, 0.02 eV is the correction for the cell's size, mostly for the ions' polarisation beyond it. The motion and its forces are only those within the cell. They relax too little within the cell for the phonons' energy to be told from noise, but by a classical estimate the band is 0.16 eV wide at half its height at 300 K. As it came, that energy is 31 meV, for a Huang–Rhys factor of 3.0, which is only for information. The two states' parabolas cross 1.6 eV up, which is the classical barrier to capture without light. Any error in HSE06's gap passes into these energies. This isn't the light of a transition within Ti's own d or f shells, which wasn't calculated. With so little relaxation the barrier can't be told from noise either. In our tests of an earlier version of this method in GaN, emission peaks were 0.15 to 0.9 eV too low, or 4 to 26% of its gap. This capture's relaxation rests on one k-point in the first supercell, and has no usable check on more. ", "Where Ti has a partly filled d or f shell, its levels are less sure, since r²SCAN misplaces such a shell.", "The chemical potentials rest on energies at 0 K in r²SCAN+rVV10, by our DFT code, of the elements, the host and any competing phases, each relaxed within its symmetry and searched for lower magnetic states in small cells. Those phases were picked from lists of known and predicted crystals by earlier calculations and learned potentials' estimates, so one may have been missed. Unmeasured cells that seem to be only the host with a little of the guest weren't counted.", "The formation energy depends only on the difference between the two chemical potentials, and other pairs may give the same."], "on HSE06": ["Our DFT code then relaxed the perfect cell and four of the defect's structures in HSE06, on the same lattice but without dispersion forces. The perfect cell's atoms moved by up to 0.01 Å, which gained 0.00 eV, and the defect's structures were given the same moves beforehand. The valence-band top and the gap of 1.42 eV are HSE06's by our DFT code for the crystal's own cell, whose atoms were relaxed likewise, but on a k-mesh and with its symmetry kept. That hardly changed the gap.", "At each structure's end our DFT code searched for a lower electronic state, with the net spin free. The atoms were held in that search, so it can miss a state that is lower only once they have moved. For the states that count it found none more than 0.03 eV lower.", "With r²SCAN+rVV10, VASP also relaxed the states that are stable or nearly so in a larger supercell, of 96 atoms whose images lie 14.8 Å apart, and corrected them likewise. That changed their energies by −0.14 eV at +1, −0.08 eV at 0 and −0.06 eV at −1. In that cell they and the perfect crystal were last relaxed with four k-points in place of one, which by itself changed their energies by up to 0.05 eV. HSE06 wasn't run in that cell, and its energies at those charges are given the same changes. Any other charge takes the change of the nearest one that was repeated.", "As the Fermi level rises through the gap, the defect's charge goes from +1 to 0, then −1. (+1/0) lies 0.15 eV above the valence-band top and 1.27 eV below the conduction-band bottom. (0/−1) lies 1.04 eV above the valence-band top and 0.38 eV below the conduction-band bottom.", "Counting from the valence-band top, the study from r²SCAN+rVV10's energies, in the same gap, has (+1/0) at 0.56 eV; (0/−1) at 1.22 eV.", "At a charge of +1, it has 1 As at 2.53 Å and 3 Sb at 2.68 Å, where Al had 1 As at 2.52 Å and 3 Sb at 2.65 Å. At a charge of 0, with one unpaired electron and 94% of the atoms' spin on one Ti, it has 1 As at 2.55 Å and 3 Sb at 2.72 Å, where Al had 1 As at 2.52 Å and 3 Sb at 2.65 Å. At a charge of −1, with two unpaired electrons and 85% of the atoms' spin on one Ti, it has 1 As at 2.60 Å and 3 Sb at 2.76 Å, where Al had 1 As at 2.52 Å and 3 Sb at 2.65 Å.", "In HSE06 some of the charge is in a band at a charge of −2, so that state is left out.", "The defect's own relaxation in HSE06 gained 0.00 eV at +1, 0.00 eV at 0 and 0.01 eV at −1.", "At a charge of −1 the defect can capture a hole from the valence-band top, which frees 1.04 eV. The atoms then move, by 1.7 amu^½ Å in mass-weighted distance, and give 0.09 eV to phonons, so the emission peaks at 0.95 eV. Of that relaxation, 0.02 eV is the correction for the cell's size, mostly for the ions' polarisation beyond it. The motion and its forces are only those within the cell. They relax too little within the cell for the phonons' energy to be told from noise, but by a classical estimate the band is 0.16 eV wide at half its height at 300 K. As it came, that energy is 31 meV, for a Huang–Rhys factor of 3.0, which is only for information. The two states' parabolas cross 2.4 eV up, which is the classical barrier to capture without light. Any error in HSE06's gap passes into these energies. This isn't the light of a transition within Ti's own d or f shells, which wasn't calculated. With so little relaxation the barrier can't be told from noise either. This hybrid's light, as it's calculated here, wasn't checked against measurement.", "Where Ti has a partly filled d or f shell, its levels are less sure, since its starting structures and spins come from semilocal functionals, and a hybrid too can misplace such a shell."], "on DD-RSH-CAM": ["Our DFT code then relaxed the perfect cell and four of the defect's structures in DD-RSH-CAM, on the same lattice but without dispersion forces. The perfect cell's atoms hardly moved. The valence-band top and the gap of 1.47 eV are DD-RSH-CAM's by our DFT code for the crystal's own cell, whose atoms were relaxed likewise, but on a k-mesh and with its symmetry kept. That hardly changed the gap. DD-RSH-CAM's share of exact exchange falls from 100% at short range to 10% at long range, which is the inverse of the crystal's electronic permittivity, and is half way between at 0.4 Å.", "At each structure's end our DFT code searched for a lower electronic state, with the net spin free. The atoms were held in that search, so it can miss a state that is lower only once they have moved. For the states that count it found none more than 0.03 eV lower.", "With r²SCAN+rVV10, VASP also relaxed the states that are stable or nearly so in a larger supercell, of 96 atoms whose images lie 14.8 Å apart, and corrected them likewise. That changed their energies by −0.14 eV at +1, −0.08 eV at 0 and −0.06 eV at −1. In that cell they and the perfect crystal were last relaxed with four k-points in place of one, which by itself changed their energies by up to 0.05 eV. DD-RSH-CAM wasn't run in that cell, and its energies at those charges are given the same changes. Any other charge takes the change of the nearest one that was repeated.", "As the Fermi level rises through the gap, the defect's charge goes from 0 to −1. (0/−1) lies 0.93 eV above the valence-band top and 0.54 eV below the conduction-band bottom. No positive state was found to be stable in the gap (though the crossing (+1/0) lies only 0.07 eV inside the valence band).", "Counting from the valence-band top, the study from r²SCAN+rVV10's energies, in HSE06's gap of 1.4 eV, has (+1/0) at 0.56 eV; (0/−1) at 1.22 eV. That puts (+1/0) 0.86 eV and (0/−1) 0.20 eV below HSE06's conduction-band bottom.", "At a charge of 0, with one unpaired electron and 94% of the atoms' spin on one Ti, it has 1 As at 2.56 Å and 3 Sb at 2.74 Å, where Al had 1 As at 2.51 Å and 3 Sb at 2.65 Å. At a charge of −1, with two unpaired electrons and 88% of the atoms' spin on one Ti, it has 1 As at 2.62 Å and 3 Sb at 2.78 Å, where Al had 1 As at 2.51 Å and 3 Sb at 2.65 Å.", "In DD-RSH-CAM some of the charge is in a band at a charge of −2, so that state is left out.", "The defect's own relaxation in DD-RSH-CAM gained 0.00 eV at +1, 0.00 eV at 0 and 0.02 eV at −1.", "At a charge of −1 the defect can capture a hole from the valence-band top, which frees 0.93 eV. The atoms then move, by 1.7 amu^½ Å in mass-weighted distance, and give 0.12 eV to phonons, so the emission peaks at 0.81 eV. Of that relaxation, 0.02 eV is the correction for the cell's size, mostly for the ions' polarisation beyond it. The motion and its forces are only those within the cell. By the forces that set off that motion, the phonons' mean energy is 29 meV, and so the Huang–Rhys factor is 4.0. That makes the band 0.14 eV wide at half its height in the cold, and 0.19 eV at 300 K. The two states' parabolas cross 1.4 eV up, which is the classical barrier to capture without light. Any error in DD-RSH-CAM's gap passes into these energies. Stiff modes rule the phonons' mean energy, so the Huang–Rhys factor is a lower bound. This isn't the light of a transition within Ti's own d or f shells, which wasn't calculated. This hybrid's light, as it's calculated here, wasn't checked against measurement.", "Where Ti has a partly filled d or f shell, its levels are less sure, since its starting structures and spins come from semilocal functionals, and a hybrid too can misplace such a shell."]}, "run_times": ["HSE06 single point, with a search for lower states, in our DFT code, 2 runs (48 atoms): 194 to 938 s each on 8 vCPUs (Intel Xeon).", "HSE06 relaxation, with a search for lower states, in our DFT code, 5 runs (48 atoms): 167 to 1,435 s each on 8 vCPUs (AMD EPYC, Intel Xeon).", "HSE06 band edges of the host in our DFT code, 2 runs (8 atoms): 10 to 18 s each on 16 vCPUs (Intel Xeon).", "HSE06 relaxation of the host's own cell in our DFT code (8 atoms): 12 s on 8 vCPUs (Intel Xeon).", "DD-RSH-CAM single point, with a search for lower states, in our DFT code, 2 runs (48 atoms): 481 to 1,317 s each on 8 vCPUs (Intel Xeon).", "DD-RSH-CAM relaxation, with a search for lower states, in our DFT code, 5 runs (48 atoms): 150 to 1,836 s each on 8 vCPUs (AMD EPYC, Intel Xeon).", "DD-RSH-CAM band edges of the host in our DFT code, 2 runs (8 atoms): 21 to 41 s each on 16 vCPUs (Intel Xeon).", "DD-RSH-CAM relaxation of the host's own cell in our DFT code (8 atoms): 22 s on 8 vCPUs (Intel Xeon).", "HSE06 single point of a reference in our DFT code, 2 runs (1 to 2 atoms): 9 to 21 s each on 8 vCPUs (AMD EPYC).", "r²SCAN+rVV10 single point, with a search for lower states, in our DFT code, 4 runs (48 atoms): 54 to 180 s each on 8 vCPUs (AMD EPYC, Intel Xeon).", "r²SCAN+rVV10 single point of a reference in our DFT code, 2 runs (1 to 2 atoms): 4 to 9 s each on 8 vCPUs (AMD EPYC).", "G₀W₀ of the host in our DFT code (8 atoms): 25 s on 16 vCPUs (Intel Xeon).", "G₀W₀ of a doped supercell in our DFT code (48 atoms): 49 s on 16 vCPUs (AMD EPYC)."]}